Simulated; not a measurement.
{"formula": "Li2IrO3", "space_group": "C2/m", "property": "the optical frequencies, with the atoms that move in each", "method": {"name": "lattice dynamics at Γ, starting from the crystal as relaxed in r²SCAN+D4", "program": "our DFT code", "run_in": "r²SCAN+D4", "as_run": ["Our DFT code calculated the vibrations at Γ from displacements in r²SCAN+D4, for the relaxed crystal, in its magnetic order and averaged over that order's domains."], "in_general": "The harmonic frequencies at the zone centre of the primitive cell are calculated in the ground state's own method and magnetic order, for a metal or an insulator. They leave out the longitudinal shift, anharmonicity and the rest of the zone, so they can't show that a crystal is stable. Against 15 or more crystals' measurements, r²SCAN's and HSE06's highest frequency was typically 2 or 3% off, more if soft. Our DFT code gives the force constants, or VASP the forces on displaced atoms, from which our own scripts take them. The scripts impose the crystal's symmetry and the acoustic sum rule, and find the modes."}, "notes": ["Our DFT code calculated the vibrations at Γ from displacements in r²SCAN+D4, for the relaxed crystal, in its magnetic order and averaged over that order's domains."], "values": {"lowest_optical_vibration_at_Γ_in_cm⁻¹": 170, "highest_vibration_at_Γ_without_the_longitudinal_shift_in_cm⁻¹": 631}, "structure": {"cell": {"a": 5.036, "b": 8.844, "c": 5.075, "beta": 109.01}, "sites": [["Li", "2a", 0, 0, 0], ["Li", "2d", 0, 0.5, 0.5], ["Li", "4g", 0, 0.3428, 0], ["Ir", "4h", 0, 0.17, 0.5], ["O", "4i", 0.2346, 0, 0.733], ["O", "8j", 0.2499, 0.1698, 0.2601]], "relaxed_in": "r²SCAN+D4", "starting_structure": "a calculated one from the Open Quantum Materials Database"}, "notes_on_the_results": {"notes": ["Optical vibrations at Γ in cm⁻¹, each with the element that has the largest share of its kinetic energy: 170 (91% Ir), 190 (88% Ir), 204 (88% Ir), 214 (95% Li), 219 (94% Li), 250 (73% Li), 291 (88% O), 304 (77% O), 306 (94% Li), 309 (83% O), 315 (87% Li), 337 (99% Li), 346 (88% O), 347 (80% Li), 349 (80% O), 349 (96% Li), 362 (76% Li), 397 (80% Li), 404 (86% Li), 406 (99% O), 432 (87% Li), 462 (91% O), 482 (90% O), 504 (82% O), 508 (77% O), 514 (85% O), 523 (87% O), 528 (95% O), 539 (91% O), 541 (100% O), 555 (100% O), 557 (68% O), 631 (100% O). In a polar crystal these are the transverse frequencies.", "Each element's frequency in cm⁻¹, if one of its atoms moved in every primitive cell, all in step, with the other atoms held, as a root mean square over sites and directions: Li 343, Ir 228 and O 458. The root mean square of all the frequencies at Γ, with the three acoustic ones as zero, is 391 cm⁻¹."]}, "run_times": {"this_calculation": ["Our DFT code, r²SCAN+D4 finite-difference Γ-point phonons with their ground state (24 atoms, 216 k-points, spin-polarised): 52 min on 16 vCPUs (AMD EPYC)."]}}